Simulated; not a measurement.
{"formula": "Sc4PS3", "space_group": "Pm-3m", "property": "orbital make-up of the electronic states", "method": {"name": "r²SCAN, with Löwdin's projections of the states", "program": "our DFT code", "known_error": "In our tests on 61 crystals, our DFT code and VASP agreed within 0.05 eV on a centre and 1 point on a share nine times in ten, but another choice of orbitals often changes a share by 10 to 60% of itself, and typically moves a centre by 0.1 eV, or by 0.3 for an early metal's d and 0.7 for a metal's p."}, "notes": ["Our DFT code projects the states on free atoms' orbitals, made orthogonal by Löwdin's method, and our own script averages over energy, so counts and shares are approximate.", "A shell's centre is the mean energy of the middle 80% of its filled states, over all its element's atoms, and its marks are the means around their 10% and 90% points. Its count includes its share of the bonds, so a formally empty shell has one too.", "Energies are from the Fermi level, and states are counted down to −17 eV. A shell may have gaps between its marks, so its centre is a mean and needn't be a level. Weight in a distant band can pull a mark far out, and the centre too.", "Densities of states are of both spins, and are converged to about 5%, except beside narrow peaks and in dips. Those at the Fermi level are averaged over about 0.1 eV, so beside a steep edge they take in its tail.", "The rest of the states lies in shells that aren't named, such as most elements' outer s, or in no orbital, as between the atoms. Most metals' empty p shells aren't projected on, so their neighbours' counts and shares take in part of that weight.", "The d shell of Sc is wide enough to take in part of the neighbours' states, so its weight in the filled states and at the Fermi level can be too high."], "values": {"filled_shells": {"Sc 3d": {"electrons_per_atom": 1.9, "centre_eV": -3.66, "lower_mark_eV": null, "upper_mark_eV": -0.3}, "P 3p": {"electrons_per_atom": 4.1, "centre_eV": -3.66, "lower_mark_eV": -5.7, "upper_mark_eV": -2.7}, "S 3p": {"electrons_per_atom": 4.8, "centre_eV": -5.56, "lower_mark_eV": -6.7, "upper_mark_eV": -4.3}}, "states_at_the_fermi_level_per_eV_per_atom": 0.45, "mean_states_per_eV_per_atom_in_ranges_from_the_fermi_level": {"−1.5 to 0 eV": 0.24, "−0.3 to 0 eV": 0.41, "0 to 0.3 eV": 0.48, "0 to 1.5 eV": 0.86}, "shares_at_the_fermi_level_percent": {"Sc 3d": 85, "S 3p": 5, "P 3p": 2, "the rest": 7}, "states_at_the_fermi_level_per_eV_per_atom_of_its_element": {"Sc 3d": 0.77, "P 3p": 0.089, "S 3p": 0.058}}, "structure": {"cell": {"a": 5.234}, "sites": [["Sc", "1a", 0, 0, 0], ["Sc", "3c", 0, 0.5, 0.5], ["P", "1b", 0.5, 0.5, 0.5], ["S", "3d", 0.5, 0, 0]], "relaxed_in": "r²SCAN", "starting_structure": "a calculated one from the Alexandria database"}, "ground_state": {"method": "r²SCAN", "program": "our DFT code", "energy_above_hull_meV_per_atom": 5, "magnetic_order": "none"}, "notes_on_the_results": {"notes": ["Part of Sc 3d lies far down, among the s bands, which pull its lower mark down to −9.5 eV, so that isn't given as a value.", "Within 1.5 eV of the Fermi level the density of states, per eV and atom and averaged over about 0.1 eV, is highest (1.41) at +1.30 eV. Within 1.5 eV of the Fermi level it is lowest (0.081) at the lower end of that range."]}, "run_times": {"this_property": ["Our DFT code, r²SCAN single point with density of states (8 atoms, 7×7×7 k-mesh, 13×13×13 k-mesh for the density of states): 16 s on 4 vCPUs (AMD EPYC)."]}}